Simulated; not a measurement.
{"formula": "BaV2O6", "space_group": "P2_1/c", "property": "refractive index and optical absorption", "method": {"name": "r²SCAN by independent particles, moved to HSE06's gap, without excitons, local fields, phonons or spin–orbit coupling", "program": "dft", "known_error": "In our tests on 54 crystals with direct gaps over 1.2 eV, it missed the refractive index measured below the gap by 3% on average, while Abbe numbers were about a quarter too high, and absorption near the edge was often only half the measured."}, "notes": ["The onsets share the error of HSE06's gap. In our tests on 25 oxides of early transition metals to which it gave 2 to 4 eV, HSE06 missed the measured gap, mostly an edge of absorption, by 0.4 eV on average, and was usually too wide.", "The remaining notes are on the crystal's structure and ground state.", "In our tests on thirteen oxides of pentavalent V, the gap in r²SCAN was from 13% narrower than the measured one to 30% wider, and more often wider."], "structure": {"cell": {"a": 4.563, "b": 5.302, "c": 9.934, "beta": 93.85}, "sites": [["Ba", "2a", 0, 0, 0], ["V", "4e", 0.4071, 0.029, 0.3559], ["O", "4e", 0.0488, 0.0395, 0.3491], ["O", "4e", 0.4886, 0.6551, 0.716], ["O", "4e", 0.4976, 0.7182, 0.9766]], "relaxed_in": "r²SCAN", "starting_structure": "a guess, made by putting other elements into another crystal's structure, and relaxing or resizing it with learned potentials"}, "values": {"refractive_index_at_long_wavelengths": 2.22, "electronic_permittivity": 4.94, "refractive_index_at_589_nm": 2.32, "refractive_index_at_589_nm_by_polarisation": {"nearly perpendicular to the bc plane": 2.25, "along b": 2.31, "at 10° from c": 2.4}, "birefringence_at_long_wavelengths": 0.106, "birefringence_at_589_nm": 0.151, "abbe_number": 16, "onset_of_direct_absorption_at_1_per_μm_eV": 3.63, "onset_above_band_gap_eV": 0.01, "onset_of_direct_absorption_at_10_per_μm_eV": 3.86, "direct_absorption_at_589_nm_per_μm": 0, "efficiency_of_an_ideal_solar_cell_0.5_μm_thick_by_direct_absorption_percent": 0.8}, "ground_state": {"method": "r²SCAN", "program": "dft", "energy_above_hull_meV_per_atom": 26, "magnetic_order": "none"}, "notes_on_the_results": {"notes": ["Every transition is moved up by 1.08 eV, which makes the least direct gap 3.62 eV, as in HSE06. That is also its band gap.", "The transition across r²SCAN's least direct gap, at Γ, is weak: its Kane energy 2|p|²/m is 0.49 eV, as a mean over polarisations. The first transition at that point whose mean Kane energy is 1 eV or more lies 0.66 eV higher.", "Some polarisation reaches 1 per μm at 3.62 eV, and at 3.97 eV all of them do, a spread of 0.34 eV. The first polarisation lies nearly perpendicular to the ab plane and the last perpendicular to the bc plane, 83° apart.", "Up to 11 eV, the mean ε₂, smoothed, has peaks of 7.5 at 5.3 eV and 6.1 at 8.1 eV.", "The remaining notes are on the crystal's structure and ground state.", "The crystal lies 26 meV per atom above another structure of this formula, one from the Materials Project in space group C222."]}, "run_times": {"this_property": ["HSE06 single point with band energies (18 atoms, 50 k-points, bands at 8 k-points): 39 s on 16 vCPUs (AMD EPYC).", "r²SCAN single point with independent-particle optics, 2 runs (18 atoms, 72 k-points): 32 s (1 k-point for the optics, 59 empty bands) and 6.7 min (83 empty bands) on 4 vCPUs (AMD EPYC).", "Together these used 39 vCPU-minutes."]}}